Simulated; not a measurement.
{"property": "hyperfine couplings of a paramagnetic defect, as ESR and ENDOR would see them", "host": "diamond", "formula": "C", "defect": "Be on a site of C", "symbol": "Be_C", "charge": 0, "spin_S": "1", "method": "Every coupling is calculated by DFT, and not measured, in the plane-wave PAW program VASP 6.6.1 (a patched build), with the tensors as in Szász, Hornos, Marsman and Gali (Phys. Rev. B 88, 075202). Each is under its method's name: the screened hybrid HSE06; DD-PBE0, an unscreened hybrid with a share of 1/ε∞ = 0.173 of exact exchange (with ε∞ from r²SCAN in our DFT code); the meta-GGA r²SCAN; or the GGA PBEsol. With less exact exchange a trapped carrier tends to spread further. The cell has 216 sites, on r²SCAN's lattice from our DFT code, with the Γ point alone, a cutoff of 400 eV and the PAW files Be_sv and C. The starting structure and the spin came from an earlier search over sites, shapes and spins, in r²SCAN and HSE06 in our DFT code. That state was first relaxed more tightly in HSE06 in that program. HSE06 relaxed it at that spin, aiming at forces under 0.05 eV/Å. Each method was then made self-consistent at that one structure and spin, from HSE06's orbitals. The contact term includes VASP's perturbative term for the core's polarisation at C, which VASP finds with a GGA's potential in every method. The calculation is scalar-relativistic, with no spin–orbit coupling, and so has no g shift and no orbital term. It has no vibrations either. Nuclear spins, moments and abundances are from EasySpin's table, after Stone (IAEA INDC(NDS)-0658 and 0650).", "lab_check": "For nuclei other than transition-metal guests' own, the method passed its check against 73 measured couplings of 45 centres: HSE06's median error in a coupling's size was 7%, with 65 within 30%. DD-PBE0's was 7%, r²SCAN's 10% and PBEsol's 19%. HSE06's median error in 16 measured quadrupole couplings' sizes was 8%, and 58 of 71 centres had the point group of their source's model. Signs weren't checked, and many of the measured values were read from abstracts or from others' tables. Another 8 measured centres have no finished calculation.", "known_error": "In tests in HSE06 on a few centres, the largest coupling of the atom with the most spin changed by up to 7% in a cell twice as large (5 centres, in SiC, AlN, Si₃N₄ and HfO₂), by up to 3% with a higher cutoff and finer grids (9 centres), and by under 1% when relaxed further (10). In the first two of those tests, weaker couplings changed by up to 11% and 6%. All of those were at the Γ point. For five more centres in smaller cells of InGaZnO₄, In₂O₃ and ZnO, three of them at a mean-value point, the higher cutoff and finer grids changed none by over 4%. In narrower gaps the spin reaches further, and the errors are larger: for Se⁺ in Si, in PBEsol, 512 sites on a mesh changed the nearest Si's coupling by about 20%, and a weaker one by over a factor of two. Each PAW file was tested on a few small radicals or free ions, against all-electron X2C in PySCF in the same functional, with the coupling's operator by our own code. Each isotope below has VASP's error in a for the worst test with s-like spin, and for the worst with pure p or d spin, whose a comes from polarisation alone, where there was such a test. Those errors are percentages of the all-electron HSE06 value, and a positive one lies on the side away from zero. With p or d spin, much of r²SCAN's and PBEsol's difference from HSE06 in a is this error in the core's treatment, so b and the atoms' spins compare the functionals more fairly. The field gradients weren't tested in that way. Quadrupole couplings of B, Zn, Ga, Ge and In may be somewhat off. Searching 61 defects again, with three times the random moves, found a lower state at 7 of their 183 stable charges (4%).", "definitions": "Couplings are for H = S·A·I, with the state's whole spin S, and include the sign of the isotope's magnetic moment. The isotropic part a is the contact term. The axial part b is half of the dipolar principal value of largest size, so an axial tensor has a + 2b along its axis and a − b across it. At g = 2, 28.0 MHz splits a line by 1 mT. Vzz is the electric field gradient's principal value of largest size, and η is |Vxx − Vyy|/|Vzz|. In the methods other than HSE06, b and Vzz are from the principal values whose axes lie nearest to HSE06's. An atom's spin is the net spin, in electrons, of all the space that is nearer to it than to any other atom, so a vacancy's is shared among its neighbours. The parts by angular momentum are those within its PAW sphere, which misses much of a diffuse orbital and can take in some of a neighbour's. Places are in Å from the defect's middle. They and the axes are in the Cartesian frame of the primitive cell below. A small v is a vacancy.", "notes": ["Another state, with Sz = 0, was relaxed too, and in HSE06 lies 0.08 eV above this one. That one has opposed spins, and so is a mixture of spin states, whose own energies usually lie further apart.", "The quadrupole coupling of Be may be somewhat too large, through its PAW file.", "In r²SCAN the a of Be is a little rough. ", "The energy changes little in HSE06 as the spin is shared otherwise among its atoms, so a real centre may share it otherwise, or show an average."], "structure_in_HSE06": {"in_words": "One Be lies on a 4-fold site of C, with 4 C at 1.59 to 1.71 Å.", "atoms_as_element_x_y_z_spin": ["Be 0.00 0.00 0.00 0.23", "C 0.92 0.92 0.92 0.01", "C 0.91 -1.03 -1.03 0.31", "C -1.03 -1.03 0.91 0.31", "C -1.03 0.91 -1.03 0.31"]}, "spin_on_all_atoms_by_element": {"HSE06": {"Be": 0.23, "C": 1.77}, "DD-PBE0": {"Be": 0.22, "C": 1.78}, "r²SCAN": {"Be": 0.19, "C": 1.81}, "PBEsol": {"Be": 0.2, "C": 1.81}}, "isotopes": {"⁹Be": {"I": "3/2", "γ/2π_MHz/T": -5.983, "Q_barn": 0.0529, "natural_abundance_percent": 100.0, "tests_on_radicals": {"with s-like spin": {"all_electron_a_in_HSE06_MHz": -180, "VASP's_error_percent": {"HSE06": 0, "r²SCAN": -8, "PBEsol": 1}}, "VASP's_error_in_b_in_HSE06_percent": -4}}, "¹³C": {"I": "1/2", "γ/2π_MHz/T": 10.708, "natural_abundance_percent": 1.07, "tests_on_radicals": {"with s-like spin": {"all_electron_a_in_HSE06_MHz": 288, "VASP's_error_percent": {"HSE06": 1, "r²SCAN": 9, "PBEsol": 5}}, "with pure p spin": {"all_electron_a_in_HSE06_MHz": 83.2, "VASP's_error_percent": {"HSE06": 5, "r²SCAN": 40, "PBEsol": 19}}, "VASP's_error_in_b_in_HSE06_percent": 3}}}, "about_the_shells": "No symmetry was imposed on the runs. The approximate point group has those of the crystal's operations that keep the nearby atoms within 0.07 Å (0.2 Å in a flexible network, if its bonds match), and the main spins and their couplings within 15%, in HSE06 or on a mesh if one was run. Spins and tensors are averaged over it, since the supercell and its k-point often have less symmetry than the defect. Where they split like nuclei by more than that, the group found is too low. A shell is the nuclei of one element that lie about as far from the defect's middle and whose principal values match within about 5% of the largest, by symmetry or by chance. Its values are their mean, and its place, neighbours and axis are those of one of them. Only the defect's own atoms, those with the most spin and the most strongly coupled are given, and none that lies nearly as close to the defect's image in the next cell. The values are for one frozen structure, whose spin can be gathered on fewer atoms than ESR finds. A real centre that hops or tunnels between like distortions shows their average, and one on another of the host's sites may differ.", "approximate_point_group": "C3v", "shells": [{"nucleus": "⁹Be", "count": 1, "role": "the defect's own", "place_Å": "0.00 0.00 0.00", "from_the_nearest_atom_with_the_most_spin_Å": 1.71, "neighbours": "4 C at 1.59 to 1.71 Å", "spin_on_each_atom": {"HSE06": 0.231, "DD-PBE0": 0.223, "r²SCAN": 0.192, "PBEsol": 0.196}, "spin_in_its_sphere_in_HSE06": {"s": -0.001, "p": 0.196}, "isotropic_a_MHz": {"HSE06": 3.53, "DD-PBE0": 2.66, "r²SCAN": 3.69, "PBEsol": 1.3}, "axial_b_MHz": {"HSE06": 1.98, "DD-PBE0": 1.87, "r²SCAN": 1.65, "PBEsol": 1.52}, "principal_values_in_HSE06_MHz": [7.48, 1.56, 1.56], "axis_of_b_in_HSE06": "0.58 0.58 0.58", "quadrupole_coupling_eQVzz/h_MHz": {"HSE06": -1.86, "DD-PBE0": -1.79, "r²SCAN": -1.62, "PBEsol": -1.53}, "η_in_HSE06": 0.0}, {"nucleus": "¹³C", "count": 3, "role": "the one with the most spin in HSE06", "place_Å": "0.91 -1.03 -1.03", "neighbours": "3 C at 1.49 to 1.51 Å and 1 Be at 1.71 Å", "spin_on_each_atom": {"HSE06": 0.311, "DD-PBE0": 0.294, "r²SCAN": 0.272, "PBEsol": 0.243}, "spin_in_its_sphere_in_HSE06": {"s": 0.016, "p": 0.21}, "isotropic_a_MHz": {"HSE06": 35.3, "DD-PBE0": 31.1, "r²SCAN": 35.5, "PBEsol": 21.5}, "core's_part_of_a_in_HSE06_MHz": -22.1, "axial_b_MHz": {"HSE06": 19.3, "DD-PBE0": 18.3, "r²SCAN": 17.2, "PBEsol": 14.6}, "principal_values_in_HSE06_MHz": [73.9, 16.6, 15.4], "axis_of_b_in_HSE06": "0.63 -0.55 -0.55"}, {"nucleus": "¹³C", "count": 6, "place_Å": "-0.94 -2.73 2.64", "from_the_nearest_atom_with_the_most_spin_Å": 2.42, "neighbours": "4 C at 1.54 to 1.55 Å", "spin_on_each_atom": {"HSE06": 0.035, "DD-PBE0": 0.035, "r²SCAN": 0.035, "PBEsol": 0.033}, "spin_in_its_sphere_in_HSE06": {"s": 0.003, "p": 0.025}, "isotropic_a_MHz": {"HSE06": 8.55, "DD-PBE0": 7.97, "r²SCAN": 9.08, "PBEsol": 6.44}, "core's_part_of_a_in_HSE06_MHz": -2.6, "axial_b_MHz": {"HSE06": 2.55, "DD-PBE0": 2.5, "r²SCAN": 2.51, "PBEsol": 2.23}, "principal_values_in_HSE06_MHz": [13.6, 6.1, 5.9], "axis_of_b_in_HSE06": "-0.46 -0.61 0.65"}, {"nucleus": "¹³C", "count": 3, "place_Å": "0.85 -2.73 -2.73", "from_the_nearest_atom_with_the_most_spin_Å": 2.41, "neighbours": "4 C at 1.53 to 1.54 Å", "spin_on_each_atom": {"HSE06": 0.03, "DD-PBE0": 0.029, "r²SCAN": 0.03, "PBEsol": 0.027}, "spin_in_its_sphere_in_HSE06": {"s": 0.003, "p": 0.022}, "isotropic_a_MHz": {"HSE06": 7.21, "DD-PBE0": 6.74, "r²SCAN": 7.76, "PBEsol": 5.45}, "core's_part_of_a_in_HSE06_MHz": -2.24, "axial_b_MHz": {"HSE06": 2.18, "DD-PBE0": 2.14, "r²SCAN": 2.16, "PBEsol": 1.93}, "principal_values_in_HSE06_MHz": [11.6, 5.1, 4.97], "axis_of_b_in_HSE06": "-0.54 0.59 0.59"}, {"nucleus": "¹³C", "count": 3, "place_Å": "-0.04 -1.84 -1.84", "from_the_nearest_atom_with_the_most_spin_Å": 1.49, "neighbours": "4 C at 1.49 to 1.55 Å", "spin_on_each_atom": {"HSE06": 0.003, "DD-PBE0": 0.005, "r²SCAN": 0.003, "PBEsol": 0.009}, "spin_in_its_sphere_in_HSE06": {"s": -0.002, "p": -0.001}, "isotropic_a_MHz": {"HSE06": -5.76, "DD-PBE0": -5.08, "r²SCAN": -5.12, "PBEsol": -3.49}, "core's_part_of_a_in_HSE06_MHz": -0.08, "axial_b_MHz": {"HSE06": 1.02, "DD-PBE0": 1.02, "r²SCAN": 1.0, "PBEsol": 0.96}, "principal_values_in_HSE06_MHz": [-6.89, -6.67, -3.72], "axis_of_b_in_HSE06": "-0.34 0.66 0.66"}, {"nucleus": "¹³C", "count": 1, "place_Å": "0.92 0.92 0.92", "from_the_nearest_atom_with_the_most_spin_Å": 2.75, "neighbours": "3 C at 1.51 Å and 1 Be at 1.59 Å", "spin_on_each_atom": {"HSE06": 0.007, "DD-PBE0": 0.008, "r²SCAN": 0.009, "PBEsol": 0.012}, "spin_in_its_sphere_in_HSE06": {"s": -0.001, "p": 0.004}, "isotropic_a_MHz": {"HSE06": -4.77, "DD-PBE0": -4.45, "r²SCAN": -2.82, "PBEsol": -3.61}, "core's_part_of_a_in_HSE06_MHz": -0.51, "axial_b_MHz": {"HSE06": -0.12, "DD-PBE0": -0.17, "r²SCAN": -0.2, "PBEsol": -0.3}, "principal_values_in_HSE06_MHz": [-5.0, -4.65, -4.65], "axis_of_b_in_HSE06": "0.58 0.58 0.58"}, {"nucleus": "¹³C", "count": 6, "place_Å": "1.74 -0.05 -1.83", "from_the_nearest_atom_with_the_most_spin_Å": 1.51, "neighbours": "4 C at 1.51 to 1.55 Å", "spin_on_each_atom": {"HSE06": 0.022, "DD-PBE0": 0.023, "r²SCAN": 0.021, "PBEsol": 0.025}, "spin_in_its_sphere_in_HSE06": {"p": 0.012}, "isotropic_a_MHz": {"HSE06": -1.95, "DD-PBE0": -1.64, "r²SCAN": -1.2, "PBEsol": -0.91}, "core's_part_of_a_in_HSE06_MHz": -1.44, "axial_b_MHz": {"HSE06": 1.92, "DD-PBE0": 1.89, "r²SCAN": 1.85, "PBEsol": 1.68}, "principal_values_in_HSE06_MHz": [-4.44, -3.31, 1.89], "axis_of_b_in_HSE06": "0.72 0.17 -0.67"}, {"nucleus": "¹³C", "count": 3, "place_Å": "1.76 -0.02 1.76", "from_the_nearest_atom_with_the_most_spin_Å": 3.08, "neighbours": "4 C at 1.51 to 1.55 Å", "spin_on_each_atom": {"HSE06": 0.013, "DD-PBE0": 0.013, "r²SCAN": 0.014, "PBEsol": 0.014}, "spin_in_its_sphere_in_HSE06": {"s": 0.001, "p": 0.01}, "isotropic_a_MHz": {"HSE06": 1.32, "DD-PBE0": 1.22, "r²SCAN": 1.77, "PBEsol": 0.95}, "core's_part_of_a_in_HSE06_MHz": -1.12, "axial_b_MHz": {"HSE06": 0.94, "DD-PBE0": 0.95, "r²SCAN": 0.97, "PBEsol": 0.93}, "principal_values_in_HSE06_MHz": [3.21, 0.49, 0.26], "axis_of_b_in_HSE06": "0.60 -0.53 0.60"}], "zero_field_splitting": {"about": "It's for H = D(Sz² − S(S+1)/3) + E(Sx² − Sy²), and has only the electrons' magnetic dipole interaction, in one spin-polarised determinant. That leaves out spin–orbit coupling, which matters beside heavier atoms, or where two spins share one atom or a diatomic. It isn't corrected for spin contamination, which can change it by tens of per cent. A D or an E under about 150 MHz can be wholly the supercell's, and where E is near D/3, D's sign means little. Unless symmetry makes it zero, a small E beside a large D is rough, and is given only as a bound. It missed its check against 8 measured centres in diamond, SiC and h-BN: HSE06's median error in D's size was 42%, with 6 too large, and PBEsol's was 23%.", "D_MHz": {"HSE06": 2500, "DD-PBE0": 2317, "r²SCAN": 1948, "PBEsol": 1813}, "size_of_E_MHz": {"HSE06": 0, "DD-PBE0": 0, "r²SCAN": 0, "PBEsol": 0}, "axis_in_HSE06": "0.58 0.58 0.58"}, "agreement_between_methods": {"about": "Each is against HSE06. The overlap is 1 − Σ|s − s′|/Σ(|s| + |s′|) over all atoms, and is 1 where their spins are the same. The counts and the mean are over the shells above that have a principal value of 5 MHz or more in HSE06, and the mean is of the changes' sizes, in the principal value whose axis lies nearest to that of HSE06's largest.", "DD-PBE0": {"overlap_of_the_atoms'_spins": 0.97, "shells_with_the_same_sign_of_a": "6 of 6", "same_strongest_shell": true, "mean_change_in_the_largest_principal_value_percent": 8}, "r²SCAN": {"overlap_of_the_atoms'_spins": 0.92, "shells_with_the_same_sign_of_a": "6 of 6", "same_strongest_shell": true, "mean_change_in_the_largest_principal_value_percent": 11}, "PBEsol": {"overlap_of_the_atoms'_spins": 0.87, "shells_with_the_same_sign_of_a": "6 of 6", "same_strongest_shell": true, "mean_change_in_the_largest_principal_value_percent": 27}}, "host_crystal": {"space_group": "Fd-3m", "primitive_cell_Å": ["0.0000 1.7799 -1.7799", "-1.7799 -1.7799 0.0000", "0.0000 1.7799 1.7799"], "supercell_matrix": [[-3, 0, 3], [-3, 0, -3], [-3, -6, -3]], "nearest_image_Å": 10.7}, "run_times": ["a rough start in PBEsol or PBEsol+U, an HSE06 relaxation, and the couplings in HSE06 and then in the three other methods, in VASP (216 atoms): 6,857 s on 16 vCPUs (AMD EPYC).", "a rough start in PBEsol or PBEsol+U and an HSE06 relaxation of the other state, in VASP (216 atoms): 3,869 s on 16 vCPUs (Intel Xeon)."]}